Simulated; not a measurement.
{"formula": "Pt2B", "space_group": "Fm-3m", "property": "plasma frequency and Fermi velocity", "method": {"name": "r²SCAN", "program": "The DFT code and BoltzTraP2 26.3.1", "known_error": "In our tests on 28 metals, its plasma frequencies missed the measured ones by 13% in the median and were mostly too high, most of all in the magnets Fe and FeSn, at 1.7 and 2.6 times the measured."}, "notes": ["BoltzTraP2 interpolated the bands from 165 irreducible k-points. The sums over the Fermi surface are at 300 K, without spin–orbit coupling. The plasma frequency is Drude's, unscreened. All electrons are taken to have one mean free path λ, which isn't calculated. Correlations that make electrons heavier are left out."], "caution": "The crystal's structure or ground state is in some doubt; see the notes after the results.", "structure": {"cell": {"a": 5.373}, "sites": [["Pt", "8c", 0.25, 0.25, 0.25], ["B", "4a", 0, 0, 0]], "relaxed_in": "r²SCAN", "starting_structure": "a calculated one from the Open Quantum Materials Database"}, "values": {"plasma_frequency_eV": 8.13, "rms_fermi_velocity_1e5_m_per_s": 11.6, "resistivity_times_mean_free_path_1e-16_ohm_m2": 8.79}, "ground_state": {"method": "r²SCAN", "program": "dft", "energy_above_hull_meV_per_atom": 55, "magnetic_order": "none"}, "notes_on_the_results": {"notes": ["On their own k-mesh, these sums have 0.24 states per eV and atom at the Fermi level.", "The remaining notes are on the crystal's structure and ground state.", "The crystal lies 55 meV per atom above another structure of this formula, one built by analogy with a form of Pd₂B, in space group Pnnm."]}, "run_times": {"this_property": ["r²SCAN single point with band energies, 3 runs (3 atoms, 11×11×11 k-mesh): from 6 s (bands at 72 k-points) to 7 s (bands at 320 k-points) on 4 vCPUs (AMD EPYC), summing to 19 s.", "BoltzTraP2, band interpolation and Boltzmann transport, 2 runs (3 atoms, 3 bands): 5 s (72 irreducible k-points) and 7 s (165 irreducible k-points) on 4 vCPUs (AMD EPYC).", "Together these used 2.1 vCPU-minutes."]}}